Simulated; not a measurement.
{"formula": "CsAuBr3", "space_group": "I4/mmm", "property": "dielectric response", "method": {"name": "r²SCAN perturbation theory for the field, and r²SCAN+rVV10 finite displacements for the vibrations, at 0 K", "program": "dft", "known_error": "In our tests against measurements, in r²SCAN, electronic permittivities over 5, in transition metals' compounds, were typically 16% too high (12 crystals), and static ones under 20 in those compounds were 13% off (10, mostly measured at room temperature)."}, "notes": ["In our tests on crystals that have gaps under 1.5 eV and no Pb or Bi, the electronic permittivity was up to 40% off.", "The indices and the reflectance, at normal incidence, hold well below the gap and above the vibrations, and the polarisability is by Clausius and Mossotti's relation. A single permittivity is a mean over directions, and the single index and the reflectance follow from the mean electronic permittivity. The principal indices are listed lowest first, and the birefringence is their spread.", "Tensors have x along a and y in the plane of a and b, and a Born tensor is that of the atom at its site's listed position, with a row for each direction of the field. An element's sites are numbered in the structure's order.", "The listed frequencies are harmonic, at Γ and transverse, with each degenerate set given once. Stability away from Γ wasn't calculated.", "The values leave out spin–orbit coupling."], "caution": "Some of these results are doubtful; see the notes after them.", "values": {"static_permittivity": 16.7, "electronic_permittivity": 12.5, "ionic_permittivity": 4.14, "refractive_index": 3.54, "principal_refractive_indices": [2.052, 4.082, 4.082], "birefringence": 2.031, "reflectance_below_the_gap": 0.313, "electronic_polarisability_Å3_per_formula_unit": 31.4, "static_permittivity_tensor": [[21.4, 0, 0], [0, 21.4, 0], [0, 0, 7.1]], "electronic_permittivity_tensor": [[16.7, 0, 0], [0, 16.7, 0], [0, 0, 4.21]], "born_charges_e": [{"site": "Cs", "mean": 1.37, "tensor": [[1.37, 0, 0], [0, 1.37, 0], [0, 0, 1.36]]}, {"site": "Au1", "mean": -0.8, "tensor": [[-2.15, 0, 0], [0, -2.15, 0], [0, 0, 1.91]]}, {"site": "Au2", "mean": 2.19, "tensor": [[3.0, 0, 0], [0, 3.0, 0], [0, 0, 0.57]]}, {"site": "Br1", "mean": -1.27, "tensor": [[-1.15, 0, 0], [0, -1.15, 0], [0, 0, -1.5]]}, {"site": "Br2", "mean": -0.4, "tensor": [[-0.32, -0.42, 0], [-0.42, -0.32, 0], [0, 0, -0.55]]}], "infrared_active_frequencies_cm-1": [42, 44, 59, 69, 82, 92, 107, 225, 235], "permittivity_that_each_adds": [0.77, 1.34, 1.51, 0.02, 0.14, 0.11, 0.1, 0.09, 0.06], "other_optical_frequencies_cm-1": [37, 37, 40, 41, 67, 72, 98, 135, 164, 201], "highest_polar_longitudinal_frequency_cm-1": 240}, "structure": {"cell": {"a": 7.677, "c": 11.26}, "sites": [["Cs", "4d", 0, 0.5, 0.25], ["Au", "2a", 0, 0, 0], ["Au", "2b", 0, 0, 0.5], ["Br", "4e", 0, 0, 0.2174], ["Br", "8h", 0.2704, 0.2704, 0]], "relaxed_in": "r²SCAN+rVV10", "starting_structure": "a calculated one from the Materials Project"}, "ground_state": {"method": "r²SCAN+rVV10", "program": "dft", "energy_above_hull_meV_per_atom": 0, "magnetic_order": "none"}, "notes_on_the_results": {"notes": ["The least direct gap is only 0.46 eV in r²SCAN+rVV10, whose gaps are usually too narrow, so the electronic permittivity and the figures that grow with it may be too large. In our tests r²SCAN's ε∞ was 7% above measurement in GaAs, but 29% in Cu₂O, whose band edge has d states.", "Of the 4.14 that the ions add to the mean permittivity, 1.51 comes from the vibration at 59 cm⁻¹ (kinetic energy 55% Br and 45% Au), 1.34 from that at 44 cm⁻¹ (71% Cs and 21% Au) and 0.77 from that at 42 cm⁻¹ (71% Cs and 19% Au). The polar vibrations' mean frequency, weighted by what each adds and taken over inverse squares, is 50 cm⁻¹.", "The lowest optical vibration's kinetic energy is 69% Br and 31% Cs, and the highest one's 60% Br and 40% Au.", "The structure's symmetry forbids piezoelectricity.", "The remaining notes are on the crystal's structure and ground state.", "In r²SCAN+rVV10, a gap as narrow as this crystal's is often half the real one, or less."]}, "run_times": {"this_property": ["r²SCAN+rVV10 finite-difference Γ-point phonons with their ground state (10 atoms, 5×5×5 k-mesh): 59 s on 16 vCPUs (AMD EPYC).", "r²SCAN DFPT permittivity and Born charges with their ground state (10 atoms, 5×5×5 k-mesh, 14×14×14 k-mesh for the density and further k-points of its own for the field's response): 69 s on 16 vCPUs (AMD EPYC).", "Together these used 34 vCPU-minutes."]}}